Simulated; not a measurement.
{"formula": "In2NpI4Br2", "space_group": "C2/m", "property": "altermagnetism and spin splitting", "method": {"name": "r²SCAN+U (U = 1 eV on Np)", "program": "dft", "known_error": "Its classing of a given order agreed with a second analysis for all 137 antiferromagnets in our tests, so it is as sure as the calculated order and structure."}, "notes": ["These values belong to the calculated collinear order, which may well not be the real one, and another order would have others.", "The values leave out spin–orbit coupling.", "The remaining notes are on the crystal's structure and ground state.", "The moments on neptunium are the spins alone, without the orbital moment, which opposes the spin and is usually as large or larger. The real moments on neptunium, and their order, may be quite different, or they may vanish.", "r²SCAN+U can choose the wrong magnetic order, or give one to a crystal that really has none."], "caution": "The crystal's structure or ground state is in some doubt; see the notes after the results.", "values": {"is_altermagnet": false, "largest_spin_moment_within_a_sphere_μB": 3.06}, "structure": {"cell": {"a": 13.717, "b": 8.334, "c": 7.032, "beta": 104.17}, "sites": [["In", "4i", 0.286, 0, 0.7835], ["Np", "2a", 0, 0, 0], ["I", "8j", 0.0994, 0.2513, 0.8017], ["Br", "4i", 0.1659, 0, 0.3102]], "relaxed_in": "r²SCAN+U (U = 1 eV on Np)", "starting_structure": "a calculated one from the Alexandria database"}, "ground_state": {"method": "r²SCAN+U", "program": "dft", "energy_above_hull_meV_per_atom": 144, "magnetic_order": "antiferromagnetic", "kind_of_order_is_decided_in_this_method": false}, "notes_on_the_results": {"notes": ["In the calculated order, spins are parallel out to 7.03 Å, and opposed in half of the Np–Np pairs at 8.03 Å and in all at 8.33 Å. The real crystal's pattern can be another.", "It isn't an altermagnet, since a translation takes one spin's atoms to the other's, which makes the two spins' bands the same at every k-point. None of the orders that were searched is one.", "The remaining notes are on the crystal's structure and ground state.", "The magnetic order is undecided, since the lowest states are too close to rank with confidence. The spins lie 7.0 Å or more apart and hardly couple, so they would be paramagnetic at all but the lowest temperatures.", "The gap depends on the order: in r²SCAN+U and on the same k-points, another state, with a net moment of 3.0 μB per formula unit, has a gap that is 0.08 eV narrower."]}}